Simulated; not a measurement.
{"material": "amorphous Si₅₃Ca₂₃B₁₆Y₈ oxynitride with 39% N", "nominal_atomic_percent": {"B": 6.72, "Ca": 9.66, "N": 22.62, "O": 35.38, "Si": 22.26, "Y": 3.36}, "how_its_cells_were_made": "The learned potential PET-MAD-S 1.6 cooled 6 melts of about 100 atoms (starting temperature 4200 to 4400 K) at 120 K/ps, with its pressure corrected to DFT's, to 45% of their starting temperature, and then to 300 K in a few ps. VASP, in r²SCAN+rVV10 without spin, then relaxed each glass's atoms and volume at 0 K. Springs kept the hot anions from pairing. So fast a quench leaves more disorder than a real glass has, and the composition may really crystallise or unmix.", "caution": "Some of these results are doubtful; see the notes after them.", "cell": "Number 6 of 6. One cell's values scatter about the glass's.", "atoms_in_the_cell": {"B": 6, "Ca": 10, "N": 23, "O": 35, "Si": 23, "Y": 3}, "structure": {"method": "A learned potential's quench, last relaxed in r²SCAN+rVV10 by our DFT code.", "cubic_cell_side_angstrom": 10.914, "positions_angstrom": {"B": [[7.63, 4.38, 2.92], [2.59, 10.85, 6.09], [3.4, 2.05, 1.44], [0.39, 4.89, 6.33], [0.22, 9.25, 1.16], [7.05, 8.17, 5.16]], "Ca": [[5.44, 6.25, 2.48], [1.4, 1.25, 8.7], [1.63, 7.16, 10.32], [7.87, 9.11, 2.74], [4.32, 3.67, 10.37], [2.0, 4.55, 2.14], [7.3, 5.7, 8.87], [9.63, 2.47, 4.62], [4.33, 10.06, 9.11], [6.3, 1.51, 2.93]], "N": [[5.38, 6.37, 10.4], [9.12, 8.59, 8.97], [3.73, 7.17, 5.72], [10.36, 8.07, 0.78], [9.35, 6.98, 6.64], [0.83, 4.69, 7.8], [3.04, 0.11, 4.77], [6.11, 8.25, 1.4], [8.38, 10.08, 10.78], [7.64, 5.15, 1.87], [8.18, 9.09, 5.22], [6.49, 0.29, 5.44], [3.57, 5.0, 3.87], [0.07, 9.15, 5.69], [7.1, 2.9, 6.64], [1.67, 9.15, 1.31], [1.09, 6.0, 5.47], [7.51, 3.56, 4.0], [0.42, 0.83, 4.09], [5.1, 2.76, 5.06], [6.3, 8.87, 9.44], [2.63, 0.87, 2.04], [3.11, 4.38, 6.3]], "O": [[3.36, 10.03, 6.93], [2.87, 2.91, 8.65], [2.66, 3.02, 0.83], [4.76, 2.14, 1.41], [6.58, 7.68, 4.01], [7.67, 1.77, 9.2], [9.54, 3.6, 9.37], [4.14, 9.98, 0.67], [2.74, 6.6, 1.33], [9.39, 0.47, 5.83], [1.5, 7.5, 3.49], [6.2, 8.05, 6.26], [5.31, 6.28, 7.8], [6.13, 3.83, 9.08], [5.41, 1.47, 7.79], [0.44, 5.08, 10.62], [0.59, 7.64, 8.4], [10.46, 4.09, 5.74], [2.48, 2.62, 4.01], [9.61, 6.01, 9.07], [7.71, 10.47, 7.7], [3.2, 5.39, 9.01], [5.59, 10.29, 2.99], [10.58, 10.5, 1.28], [7.99, 7.24, 10.9], [3.4, 7.92, 8.91], [10.22, 1.09, 8.77], [9.33, 1.76, 0.29], [9.83, 7.34, 4.03], [1.32, 0.29, 6.6], [8.27, 0.44, 2.32], [2.36, 0.02, 10.21], [6.08, 5.42, 5.55], [3.83, 8.5, 2.85], [0.01, 5.39, 2.81]], "Si": [[5.87, 1.65, 6.18], [2.85, 5.77, 5.24], [7.75, 9.64, 9.08], [2.41, 7.89, 2.23], [4.34, 6.61, 9.09], [6.51, 3.85, 5.34], [9.64, 8.14, 5.5], [5.26, 6.67, 6.25], [0.3, 6.48, 3.98], [2.57, 10.57, 0.84], [4.98, 9.31, 1.89], [6.62, 2.57, 8.27], [9.24, 2.0, 9.58], [2.52, 4.27, 7.91], [2.05, 1.03, 3.68], [7.95, 10.57, 6.09], [9.11, 8.51, 10.66], [9.1, 0.29, 0.95], [3.58, 3.55, 4.81], [6.32, 7.76, 10.74], [9.91, 7.38, 8.12], [10.69, 4.75, 9.17], [0.05, 10.82, 5.45]], "Y": [[1.87, 8.23, 6.83], [9.61, 5.82, 1.08], [4.69, 9.55, 4.91]]}}, "density": {"method": "The volume that VASP's r²SCAN+rVV10 gave after the learned potential's quench.", "known_error": "It was 4% from the measured density (root mean square) in 45 oxide glasses and dense films.", "g_per_cm3": 2.89}, "thermal_conductivity": {"method": "Calculated by the harmonic theory of Allen and Feldman, in r²SCAN+rVV10 without spin, by our plane-wave PAW DFT code. That relaxed the cell's atoms again at its volume, to 0.003 eV/Å, and found its force constants by perturbation theory, at 500 eV and Γ. They were interpolated to 4×4×4 wavevectors, with the long-ranged forces of the Born charges. A mode's diffusivity sums its couplings to the others by the heat flux, and we gave that sum's delta function a Gaussian's standard deviation of 1.5 meV, which is four spacings of the lower half of the modes. The modes have Bose–Einstein statistics, and the structure is frozen at every temperature. Anharmonicity, the long free paths of sound waves, any electrons' heat and a film's interfaces are left out.", "known_error": "It usually reads low, and it failed its check on films. For about 55 bulk oxide glasses at room temperature, it gave a median 0.8 of the measured value, and 0.65 to 1.1 for eight in ten. About a quarter of those were measured as diffusivities, which we multiplied by our own heat capacities. For 19 oxide and nitride films the median was 0.8 too, but that range was 0.5 to 1.6, and it predicted the changes between one laboratory's films no better than assuming none. In–Zn and In–Ga–Zn oxides read 0.45 to 0.75, and no oxide of Hf or Zr could be checked. Other temperatures are nearly unchecked, and the cold values can be much lower still, as Si₃N₄'s was at 100 K.", "at_300_k_w_per_m_k": 0.809, "along_x_y_and_z_at_300_k_w_per_m_k": [0.91, 0.763, 0.755], "by_temperature_w_per_m_k": {"100 K": 0.408, "150 K": 0.567, "200 K": 0.676, "250 K": 0.753, "300 K": 0.809, "400 K": 0.885, "500 K": 0.931, "600 K": 0.961}}, "dielectric_response": {"method": "Perturbation theory in r²SCAN+rVV10 by our DFT code, on a shifted 2×2×2 mesh, with the ions' part from the harmonic modes at Γ. One soft mode can dominate that part in a cell.", "known_error": "These weren't themselves checked against measurements. In 356 oxide cells both constants were a median 2% above those of a method in VASP, whose static constant erred by about 25% against measured oxides. That one was 1.6 to 1.8 times too high for five of nine films with much La or Zr, and only 0.4 to 0.6 of the four highest measured constants, those of Nb₂O₅, SrTa₂O₆, LaLuO₃ and a bismuth borate.", "electronic_dielectric_constant": 3.14, "static_dielectric_constant": 9.37, "mean_born_charges_e": {"B": 1.84, "Ca": 2.43, "N": -2.2, "O": -1.89, "Si": 3.08, "Y": 3.51}}, "notes_on_the_results": {"caution": ["In this cell, as last relaxed in r²SCAN+rVV10 by our DFT code, boron has only two neighbours within 2 Å at 1 of 6 sites. The learned potential's fast quench often leaves such atoms, which a real glass needn't have. In r²SCAN+rVV10, cells with them typically have a harmonic mode at 1,800 to 2,100 cm⁻¹, which cells without them lack."]}, "run_times": ["r²SCAN+rVV10 relaxation, perturbation theory with a field and Allen–Feldman sums in our DFT code (100 atoms): 382 s on 16 vCPUs (AMD EPYC)."]}